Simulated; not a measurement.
{"formula": "Pb5(AsO4)3Cl", "space_group": "P6_3/m", "property": "refractive index and optical absorption", "method": {"name": "r²SCAN by independent particles, moved to HSE06's gap, without excitons, local fields, phonons or spin–orbit coupling", "program": "dft", "known_error": "In our tests on 54 crystals with direct gaps over 1.2 eV, it missed the refractive index measured below the gap by 3% on average, while Abbe numbers were about a quarter too high, and absorption near the edge was often only half the measured."}, "notes": ["If p, d or f levels of Pb form a band edge, spin–orbit coupling mixes them, which can brighten a weak or forbidden transition, though not one that parity forbids, and can shrink the spread between polarisations.", "The onsets share the error of HSE06's gap. In our tests on ten halides of Tl or Pb, HSE06 without spin–orbit coupling missed the measured gap by 0.3 eV on average, either way.", "In our tests on five halides of Tl or Pb, HSE06's gap with the coupling was 0.4 to 1.0 eV narrower than the measured one.", "Coordinates of k are in the reciprocal axes of the conventional cell.", "The remaining notes are on the crystal's structure and ground state.", "The gap in r²SCAN is typically 20 to 30% too narrow, by our tests.", "With spin–orbit coupling a gap in r²SCAN is usually too narrow, so it needn't be nearer the real one than the gap without."], "caution": "Some of these results are doubtful; see the notes after them.", "values": {"refractive_index_at_long_wavelengths": 2.07, "electronic_permittivity": 4.28, "refractive_index_at_589_nm": 2.13, "refractive_index_at_589_nm_by_polarisation": {"across c": 2.12, "along c": 2.13}, "birefringence_at_long_wavelengths": 0.012, "birefringence_at_589_nm": 0.013, "abbe_number": 26, "onset_of_direct_absorption_at_1_per_μm_eV": 4.66, "onset_above_band_gap_eV": 0.36, "onset_of_direct_absorption_at_10_per_μm_eV": 4.98, "direct_absorption_at_589_nm_per_μm": 0, "efficiency_of_an_ideal_solar_cell_0.5_μm_thick_by_direct_absorption_percent": 0.0}, "measured": ["Measured: refractive index 2.12 (mimetite, at 589 nm, anisotropic crystal).", "Measured: refractive index 2.135 (mimetesite, single crystal, at 589 nm, in the basal plane).", "Measured: refractive index 2.12 (mimetesite, single crystal, at 589 nm, along c).", "Measured: refractive index 2.135 (mimetite, single crystal, at 589 nm).", "Measured: refractive index 2.147 (apatite, at 589 nm, in the basal plane).", "Measured: refractive index 2.106 (mimetite, at 691 nm, along c).", "Measured: refractive index 2.14 (mimetite, at 589 nm, in the basal plane).", "Measured: refractive index 2.128 (apatite, at 589 nm, along c).", "Measured: size of the birefringence 0.01 (mimetite, at 589 nm).", "Measured: size of the birefringence 0.015 (mimetite, single crystal, at 589 nm)."], "structure": {"cell": {"a": 10.334, "c": 7.372}, "sites": [["Pb", "4f", "1/3", "2/3", 0.0062], ["Pb", "6h", 0.2561, 0.0159, 0.25], ["As", "6h", 0.4102, 0.382, 0.25], ["O", "6h", 0.1585, 0.662, 0.25], ["O", "6h", 0.5185, 0.1198, 0.25], ["O", "12i", 0.092, 0.3594, 0.5673], ["Cl", "2b", 0, 0, 0]], "relaxed_in": "r²SCAN", "starting_structure": "a measured one from the Crystallography Open Database"}, "ground_state": {"method": "r²SCAN", "program": "dft", "energy_above_hull_meV_per_atom": 0, "magnetic_order": "none"}, "notes_on_the_results": {"notes": ["Every transition is moved up by 0.72 eV, which makes the least direct gap 4.52 eV, as in HSE06. The band gap in HSE06 is 4.31 eV, and without phonons nothing is absorbed between the two.", "The transition across r²SCAN's least direct gap, at a point near k = (0, 0, 0.12), is weak: its Kane energy 2|p|²/m is 0.05 eV, as a mean over polarisations (0.07 across c and 0.00 along c). That is summed over the 2 transitions within about 0.03 eV of the lowest. The first transition at that point whose mean Kane energy is 1 eV or more lies 0.20 eV higher.", "Some polarisation reaches 1 per μm at 4.66 eV, and at 4.79 eV all of them do, a spread of 0.14 eV. By axis, it is first reached at 4.66 eV across c and 4.79 eV along c.", "Up to 12 eV, the mean ε₂, smoothed by 0.1 eV, has a peak of 7.1 at 7.2 eV.", "Spin–orbit coupling, which is left out, narrows the least direct gap by 0.35 eV, and may move the onsets by as much.", "The remaining notes are on the crystal's structure and ground state.", "The ground state's band edges weren't searched for again with spin–orbit coupling, so its gap with that may be too wide."]}, "run_times": {"this_property": ["HSE06 single point with band energies (42 atoms, 12 k-points, bands at 6 k-points): 45 s on 32 vCPUs (AMD EPYC).", "r²SCAN single point with independent-particle optics (42 atoms, 36 k-points, 333 bands, k·p interpolation between the k-points): 54 s on 16 vCPUs (AMD EPYC).", "r²SCAN single point with independent-particle optics (42 atoms, 36 k-points, 1 k-point for the optics, 77 empty bands): 21 s on 16 vCPUs (AMD EPYC).", "Together these used 44 vCPU-minutes."]}}